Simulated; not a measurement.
{"material": "amorphous SiO₂/largely crystalline HfO₂ with an oxide layer of 50% Mg and 50% W", "family": "dipole layers between amorphous silica and largely crystalline hafnia", "design": {"dopant": "Mg", "codopant": "W", "share": 50}, "added_cations_1e14_per_cm2": {"Mg": 3.63, "W": 3.63}, "method": "Learned potentials made this structure. NEP89 quenched the two films, and PET-MAD relaxed them, and then, with every mass set to 25 u, melted the middle of the stack at 5000 K, held it at 3200 K for 4.5 ps, cooled it to 1400 K in 9 ps and then to 100 K, and relaxed it. r²SCAN at 500 eV (PAW, Γ point, dipole correction) then relaxed it for up to 12 steps, towards 0.12 eV/Å. Atoms tagged 0 stayed where the potentials put them, and those tagged 2 moved as one body. The undoped stacks' and crystalline oxides' values were calculated beforehand in the DFT code, with the same PAW files. A threshold shift is the vacuum step of a blank, which is the same stack with a layer of HfO₂, less this stack's.", "check_against_measurements": "This method missed its check: for six elements, differences between mean shifts were 0.32 V off, where 0.25 was allowed and predicting no change gives 0.44. That supports a large change's direction, and not its size. The other quantities are unchecked. No measured shift was compared for W.", "limits": "There is no silicon channel, gate metal or fixed charge, and the layer was put at the interface by hand. The potentials have no explicit long-range electrostatics. PET-MAD's energies favour large dipoles more than r²SCAN's do, so it probably exaggerates differences between layers. The slab's free faces can set its gap. The melt's height is fixed by an assumed volume for each oxide, which the added thickness mostly repeats.", "note": "This is one small glass. Its step scatters from glass to glass by 0.6 to 1.2 V, depending on the layer, so only the mean of many is a prediction. A state's shares are as the DFT code divides it among the atoms, and another division would give other shares.", "zero_of_the_shifts": "The blank only adds HfO₂ to HfO₂, which should shift nothing, yet its vacuum step lies 0.26 ± 0.05 V from that of the stack with no layer, for an unknown cause. So the zero of these shifts is unsure by about that much, and those from the blank were mostly more negative than the measured ones. This layer's mean shift is negative from the blank and positive from the stack with no layer, so the calculation doesn't show which way it moves a threshold.", "threshold_shift_of_all_cells_V": {"mean": -0.218, "standard_error": 0.084, "cells": 128, "mean_from_the_stack_with_no_layer": 0.047}, "r2SCAN": {"vacuum_step_hafnia_less_silica_eV": -1.788, "slab_gap_eV": 2.281, "highest_filled_state_shares": {"O": 0.96, "Si": 0.03, "Hf": 0.0, "Mg": 0.01, "W": 0.0}, "lowest_empty_state_shares": {"O": 0.37, "Si": 0.0, "Hf": 0.09, "Mg": 0.0, "W": 0.53}, "threshold_shift_V": 0.617, "largest_force_left_eV_per_angstrom": 0.045, "dopants": {"Mg": {"effective_coordination_number": 4.43, "oxygen_bond_angstrom": 2.015, "share_of_its_oxygens_on_Si": 0.24, "share_of_its_oxygens_on_Hf": 0.29}, "W": {"effective_coordination_number": 3.98, "oxygen_bond_angstrom": 1.788, "share_of_its_oxygens_on_Si": 0.0, "share_of_its_oxygens_on_Hf": 0.44}}, "Si_O_Si_bridges": 47, "oxygens_on_one_Si": 2, "O_O_bonds": 0}, "structure_from_the_learned_potentials": {"cell_angstrom": [10.5, 10.5, 29.0], "elements": "O O O O O Si Si O O O O O O O Si O O Si O O O Si Si Si Si O O Si O O O Si O Si O O O O O O O Si O O O Si O Si O O Si Si O O Si O Si O O Si Si O O O Si O Si O O Si O Si Hf Hf Hf Hf Hf O O O O Hf O O Hf O Hf Hf Hf O O O O Hf O Hf O O O O O O O O O O O O O O O Hf Hf O Hf O Hf O O O Hf O Hf O O O O Hf O Hf O Hf Hf Hf O O O O O O O O O Hf O O O O O O Mg O O Mg Mg W O O O W O W O Mg O W O O", "tags": "111011110011111000011110100010110000011011011000010000010010110001100001212121212122212122111222111222212211211212212212111122111111212212212211111111111111111111111111", "positions_angstrom": [[3.04, 8.875, 12.772], [2.37, 7.833, 10.363], [2.178, 4.602, 9.817], [6.349, 4.383, 5.552], [7.102, 8.93, 9.163], [3.18, 7.602, 11.805], [1.776, 3.723, 11.098], [4.774, 7.495, 11.276], [3.03, 7.819, 5.904], [0.044, 4.913, 8.282], [10.223, 0.317, 9.727], [8.085, 3.902, 11.804], [8.586, 9.792, 11.492], [5.914, 5.156, 11.25], [2.122, 0.699, 11.196], [4.617, 9.996, 6.073], [5.6, 1.878, 5.558], [1.66, 4.864, 8.339], [2.139, 3.711, 7.306], [2.625, 6.261, 12.424], [7.435, 7.406, 11.243], [6.598, 3.71, 11.201], [2.477, 8.93, 9.215], [7.954, 4.515, 5.816], [6.03, 6.68, 10.732], [3.749, 8.804, 8.253], [10.024, 2.492, 7.238], [2.183, 3.877, 5.686], [6.611, 3.037, 9.705], [4.959, 3.397, 7.632], [1.547, 2.147, 10.712], [9.454, 3.248, 11.248], [3.728, 3.622, 5.256], [8.817, 10.15, 5.952], [9.662, 0.844, 5.221], [1.021, 2.878, 5.09], [1.15, 9.013, 8.251], [3.173, 9.743, 16.458], [6.224, 6.537, 9.108], [2.187, 6.271, 7.744], [3.395, 1.09, 12.158], [4.178, 2.397, 11.579], [5.723, 0.973, 8.031], [9.539, 8.33, 9.636], [2.607, 10.376, 9.935], [6.803, 7.678, 8.103], [1.872, 5.429, 5.277], [10.202, 9.527, 8.735], [5.679, 7.827, 6.934], [5.661, 2.72, 12.125], [5.149, 3.364, 6.004], [10.038, 2.383, 5.61], [9.385, 9.998, 7.454], [8.171, 4.303, 7.432], [5.798, 0.552, 6.449], [4.25, 2.208, 9.953], [9.48, 3.697, 8.18], [8.848, 3.365, 5.07], [9.45, 1.753, 11.876], [4.233, 8.568, 6.739], [8.134, 8.615, 10.422], [9.287, 3.121, 9.651], [7.244, 10.468, 6.069], [8.555, 5.945, 5.3], [9.135, 7.288, 6.019], [3.203, 3.677, 11.94], [5.401, 2.379, 8.816], [8.223, 7.359, 7.378], [0.26, 7.228, 6.197], [1.817, 6.752, 6.232], [8.934, 8.699, 5.218], [9.845, 0.313, 11.302], [0.968, 1.229, 23.494], [5.182, 4.69, 19.769], [3.562, 2.98, 22.409], [10.264, 8.143, 19.757], [8.81, 6.48, 22.386], [1.438, 1.291, 18.272], [2.446, 4.728, 22.113], [6.21, 6.465, 19.37], [7.691, 4.73, 22.101], [2.456, 3.11, 18.558], [4.933, 2.984, 23.882], [7.375, 9.974, 23.919], [6.227, 1.228, 23.505], [9.116, 9.94, 20.293], [3.563, 6.481, 22.406], [7.8, 2.856, 18.697], [8.808, 9.979, 22.385], [2.119, 2.977, 23.93], [7.403, 2.786, 16.355], [1.077, 6.556, 20.078], [0.604, 8.391, 14.781], [6.228, 4.729, 23.502], [10.177, 2.979, 23.861], [0.972, 4.727, 23.496], [0.836, 10.47, 12.007], [0.997, 7.543, 17.6], [1.277, 0.879, 14.726], [4.972, 1.236, 21.923], [4.973, 8.23, 21.922], [7.376, 6.48, 23.916], [2.118, 6.48, 23.922], [3.814, 10.225, 20.137], [7.692, 8.229, 22.098], [10.219, 1.233, 21.904], [5.707, 0.567, 15.869], [9.116, 2.971, 20.256], [10.22, 8.233, 21.906], [2.324, 2.998, 16.511], [9.811, 6.009, 15.694], [6.229, 8.227, 23.5], [5.028, 9.242, 16.196], [7.376, 2.981, 23.918], [0.971, 8.23, 23.493], [3.687, 4.809, 18.401], [3.561, 9.983, 22.405], [4.932, 9.983, 23.877], [6.369, 9.894, 20.172], [2.117, 9.98, 23.926], [2.711, 10.215, 18.361], [9.048, 6.416, 20.204], [5.211, 1.309, 19.866], [6.578, 1.17, 18.319], [10.178, 6.481, 23.86], [4.932, 6.481, 23.882], [1.045, 9.723, 19.528], [5.133, 8.191, 19.756], [1.647, 3.636, 13.92], [2.498, 6.415, 18.698], [3.832, 2.949, 20.233], [10.326, 4.732, 19.769], [8.809, 2.98, 22.386], [0.031, 1.168, 19.77], [2.444, 1.232, 22.111], [10.22, 4.728, 21.908], [6.461, 3.002, 20.251], [2.447, 8.233, 22.112], [4.97, 4.734, 21.923], [4.077, 1.51, 18.063], [10.176, 9.985, 23.859], [7.691, 1.229, 22.107], [8.803, 4.602, 18.22], [7.756, 9.984, 18.732], [1.186, 4.784, 18.252], [1.055, 2.998, 20.038], [9.043, 1.156, 18.4], [6.059, 8.927, 17.86], [5.869, 3.666, 18.021], [6.076, 8.115, 14.766], [1.705, 9.698, 13.814], [8.787, 8.272, 18.31], [3.864, 6.445, 20.323], [3.079, 5.02, 13.73], [7.913, 6.448, 18.387], [0.758, 7.0, 15.845], [4.741, 3.111, 15.452], [10.026, 3.043, 15.71], [0.276, 4.124, 11.618], [5.758, 6.448, 15.39], [4.522, 6.978, 16.521], [5.67, 2.283, 16.619], [2.157, 6.048, 15.392], [8.715, 4.414, 16.156], [3.463, 8.238, 18.609], [1.163, 2.579, 15.228], [7.169, 5.794, 16.31], [5.04, 5.418, 14.17]]}, "structure_after_r2SCAN": {"cell_angstrom": [10.5, 10.5, 29.0], "elements": "O O O O O Si Si O O O O O O O Si O O Si O O O Si Si Si Si O O Si O O O Si O Si O O O O O O O Si O O O Si O Si O O Si Si O O Si O Si O O Si Si O O O Si O Si O O Si O Si Hf Hf Hf Hf Hf O O O O Hf O O Hf O Hf Hf Hf O O O O Hf O Hf O O O O O O O O O O O O O O O Hf Hf O Hf O Hf O O O Hf O Hf O O O O Hf O Hf O Hf Hf Hf O O O O O O O O O Hf O O O O O O Mg O O Mg Mg W O O O W O W O Mg O W O O", "tags": "111011110011111000011110100010110000011011011000010000010010110001100001212121212122212122111222111222212211211212212212111122111111212212212211111111111111111111111111", "positions_angstrom": [[2.977, 8.653, 12.839], [2.349, 7.782, 10.348], [2.192, 4.547, 9.8], [6.349, 4.383, 5.552], [7.093, 8.931, 9.158], [3.129, 7.449, 11.785], [1.787, 3.684, 11.087], [4.726, 7.383, 11.279], [3.03, 7.819, 5.904], [0.044, 4.913, 8.282], [10.214, 0.316, 9.723], [8.094, 3.847, 11.819], [8.574, 9.78, 11.488], [5.952, 5.115, 11.247], [2.119, 0.655, 11.216], [4.617, 9.996, 6.073], [5.6, 1.878, 5.558], [1.66, 4.864, 8.339], [2.139, 3.711, 7.306], [2.542, 6.084, 12.337], [7.405, 7.404, 11.233], [6.61, 3.66, 11.201], [2.473, 8.901, 9.217], [7.954, 4.515, 5.816], [6.022, 6.638, 10.724], [3.749, 8.804, 8.253], [10.024, 2.492, 7.238], [2.183, 3.877, 5.686], [6.622, 3.006, 9.699], [4.959, 3.397, 7.632], [1.546, 2.1, 10.726], [9.469, 3.221, 11.247], [3.728, 3.622, 5.256], [8.817, 10.15, 5.952], [9.662, 0.844, 5.221], [1.021, 2.878, 5.09], [1.15, 9.013, 8.251], [2.995, 9.264, 16.48], [6.221, 6.53, 9.1], [2.187, 6.271, 7.744], [3.415, 1.02, 12.152], [4.192, 2.329, 11.57], [5.723, 0.973, 8.031], [9.532, 8.329, 9.636], [2.606, 10.33, 9.96], [6.803, 7.678, 8.103], [1.872, 5.429, 5.277], [10.202, 9.527, 8.735], [5.679, 7.827, 6.934], [5.676, 2.657, 12.112], [5.149, 3.364, 6.004], [10.038, 2.383, 5.61], [9.385, 9.998, 7.454], [8.171, 4.303, 7.432], [5.798, 0.552, 6.449], [4.253, 2.18, 9.944], [9.48, 3.697, 8.18], [8.848, 3.365, 5.07], [9.484, 1.728, 11.887], [4.233, 8.568, 6.739], [8.121, 8.605, 10.416], [9.296, 3.11, 9.652], [7.244, 10.468, 6.069], [8.555, 5.945, 5.3], [9.135, 7.288, 6.019], [3.209, 3.599, 11.935], [5.402, 2.374, 8.811], [8.223, 7.359, 7.378], [0.26, 7.228, 6.197], [1.817, 6.752, 6.232], [8.934, 8.699, 5.218], [9.844, 0.285, 11.295], [0.775, 0.745, 23.498], [4.983, 4.223, 19.773], [3.37, 2.496, 22.414], [10.057, 7.674, 19.761], [8.618, 5.995, 22.39], [1.258, 0.82, 18.299], [2.253, 4.244, 22.118], [6.012, 5.999, 19.375], [7.498, 4.246, 22.106], [2.263, 2.639, 18.576], [4.741, 2.5, 23.887], [7.183, 9.49, 23.924], [6.035, 0.744, 23.51], [8.918, 9.463, 20.296], [3.371, 5.997, 22.411], [7.615, 2.385, 18.701], [8.616, 9.495, 22.389], [1.927, 2.493, 23.935], [7.234, 2.333, 16.387], [0.871, 6.092, 20.079], [0.412, 8.062, 14.78], [6.035, 4.245, 23.507], [9.985, 2.495, 23.865], [0.779, 4.243, 23.5], [0.826, 10.392, 11.991], [0.808, 7.104, 17.589], [1.144, 0.54, 14.699], [4.78, 0.752, 21.928], [4.78, 7.746, 21.927], [7.184, 5.995, 23.921], [1.926, 5.996, 23.927], [3.63, 9.749, 20.132], [7.499, 7.745, 22.103], [10.027, 0.749, 21.909], [5.508, 0.141, 15.873], [8.922, 2.494, 20.261], [10.028, 7.749, 21.91], [2.128, 2.582, 16.525], [9.629, 5.628, 15.67], [6.037, 7.743, 23.505], [4.849, 8.809, 16.161], [7.183, 2.496, 23.923], [0.779, 7.746, 23.498], [3.485, 4.346, 18.411], [3.368, 9.498, 22.41], [4.739, 9.498, 23.882], [6.189, 9.412, 20.182], [1.924, 9.496, 23.931], [2.516, 9.735, 18.371], [8.846, 5.941, 20.207], [5.026, 0.844, 19.871], [6.395, 0.706, 18.332], [9.986, 5.996, 23.865], [4.739, 5.997, 23.887], [0.846, 9.245, 19.536], [4.935, 7.723, 19.752], [1.602, 3.298, 13.879], [2.296, 5.949, 18.707], [3.637, 2.474, 20.24], [10.132, 4.256, 19.775], [8.616, 2.496, 22.39], [-0.162, 0.69, 19.774], [2.252, 0.748, 22.115], [10.028, 4.244, 21.912], [6.273, 2.526, 20.266], [2.254, 7.749, 22.117], [4.778, 4.25, 21.928], [3.898, 1.056, 18.062], [9.983, 9.501, 23.864], [7.499, 0.745, 22.112], [8.621, 4.128, 18.22], [7.555, 9.515, 18.729], [0.986, 4.312, 18.272], [0.86, 2.524, 20.053], [8.864, 0.684, 18.404], [5.829, 8.499, 17.854], [5.669, 3.207, 18.047], [5.964, 7.685, 14.784], [1.509, 9.371, 13.771], [8.577, 7.797, 18.312], [3.662, 5.962, 20.329], [2.922, 4.818, 13.67], [7.716, 5.971, 18.398], [0.562, 6.64, 15.813], [4.59, 2.706, 15.462], [9.879, 2.695, 15.594], [0.291, 4.096, 11.615], [5.607, 6.022, 15.393], [4.351, 6.543, 16.508], [5.487, 1.847, 16.628], [1.966, 5.71, 15.323], [8.542, 3.992, 16.15], [3.258, 7.758, 18.631], [1.036, 2.246, 15.165], [7.006, 5.348, 16.321], [4.882, 5.045, 14.138]]}, "run_times": ["melt and quench of 2 cells with the learned potential PET-MAD, 64 runs (168 atoms): 2,163 to 6,279 s each on 4 vCPUs (AMD EPYC, Intel Xeon).", "r²SCAN relaxation, 128 runs (168 atoms): 108 to 1,215 s each on 16 vCPUs (AMD EPYC, Intel Xeon).", "HSE06 single point, 4 runs (168 atoms): 489 to 774 s each on 16 vCPUs (AMD EPYC)."]}